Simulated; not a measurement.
{"formula": "RaCuScS3", "space_group": "Cmcm", "property": "refractive index and optical absorption", "method": {"name": "r²SCAN by independent particles, moved to HSE06's gap, without excitons, local fields, phonons or spin–orbit coupling", "program": "dft", "known_error": "In our tests on 54 crystals with direct gaps over 1.2 eV, it missed the refractive index measured below the gap by 3% on average, while Abbe numbers were about a quarter too high, and absorption near the edge was often only half the measured."}, "notes": ["The onsets share the error of HSE06's gap. In our tests on 80 compounds of Cu or Ag, HSE06 missed the measured gap by 0.35 eV on average, and was usually too narrow.", "Coordinates of k are in the reciprocal axes of the conventional cell.", "The remaining notes are on the crystal's structure and ground state.", "Nearly all the compounds of Ra from which the hull is built are copies of like elements' compounds, so a missing competing phase is likelier than usual.", "r²SCAN puts Cu's and Ag's filled d levels too high, so such a compound's gap is typically 0.6 to 1.1 eV too narrow, and can close."], "caution": "Some of these results are doubtful; see the notes after them.", "values": {"refractive_index_at_long_wavelengths": 2.53, "electronic_permittivity": 6.38, "refractive_index_at_589_nm": 2.75, "refractive_index_at_589_nm_by_polarisation": {"along a": 2.79, "along b": 2.62, "along c": 2.83}, "birefringence_at_long_wavelengths": 0.152, "birefringence_at_589_nm": 0.21, "abbe_number": null, "onset_of_direct_absorption_at_1_per_μm_eV": 2.45, "onset_above_band_gap_eV": 0.64, "onset_of_direct_absorption_at_10_per_μm_eV": 3.17, "direct_absorption_at_589_nm_per_μm": 0.12, "efficiency_of_an_ideal_solar_cell_0.5_μm_thick_by_direct_absorption_percent": 11.3}, "structure": {"cell": {"a": 3.924, "b": 13.778, "c": 9.857}, "sites": [["Ra", "4c", 0, 0.2572, 0.25], ["Cu", "4c", 0, 0.5341, 0.25], ["Sc", "4a", 0, 0, 0], ["S", "4c", 0, 0.9417, 0.25], ["S", "8f", 0, 0.3764, 0.5529]], "relaxed_in": "r²SCAN", "starting_structure": "a guess, made by putting other elements into another crystal's structure, with its cell estimated from like compounds, by learned potentials and a fit to DFT's volumes"}, "ground_state": {"method": "r²SCAN", "program": "dft", "energy_above_hull_meV_per_atom": 0, "magnetic_order": "none"}, "notes_on_the_results": {"notes": ["Every transition is moved up by 0.76 eV, which makes the least direct gap 2.00 eV, as in HSE06. The band gap in HSE06 is 1.81 eV, and without phonons nothing is absorbed between the two.", "The transition across r²SCAN's least direct gap, at the zone-boundary point k = (0, 1, 0), is weak: its Kane energy 2|p|²/m is 0.01 eV, as a mean over polarisations (0.04 along a, 0.00 along b and 0.00 along c). The first transition at that point whose mean Kane energy is 1 eV or more lies 1.65 eV higher.", "Direct absorption that is under 1 per μm, but can still matter in a thick piece, begins at the least direct gap of 2.00 eV.", "Some polarisation reaches 1 per μm at 2.23 eV, and at 2.79 eV all of them do, a spread of 0.55 eV. By axis, it is first reached at 2.23 eV along a, 2.43 eV along b and 2.79 eV along c.", "Up to 9 eV, the mean ε₂, smoothed by 0.1 eV, has peaks of 9.8 at 3.7 eV and 7.2 at 6.7 eV.", "Light of 589 nm lies above the direct gap, so the index there is the real part of a complex one, which we haven't tested and which can change fast with the wavelength. The mean index rises by 0.2177 from 656 to 486 nm, for an Abbe number of 8.0, which doesn't count, since the crystal absorbs at or near those wavelengths.", "Sunlight (AM1.5G) offers 19.3 mA/cm² above the band gap of 1.81 eV, of which a film 500 nm thick on a mirror, with no reflection at its front, absorbs 8.2 by direct transitions. With only the radiative loss of a perfect absorber with that gap, a film's efficiency would be 11.3%."]}, "run_times": {"this_property": ["HSE06 single point with band energies (12 atoms, 81 k-points, bands at 3 k-points): 28 s on 32 vCPUs (Intel Xeon).", "r²SCAN single point with independent-particle optics, 2 runs (12 atoms, 81 k-points): 29 s (1 k-point for the optics, 38 empty bands) and 8.0 min (71 empty bands, k·p interpolation between the k-points) on 4 vCPUs (Intel Xeon).", "Together these used 49 vCPU-minutes."]}}